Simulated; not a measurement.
{"formula": "TmNi10Si2", "space_group": "P4/nmm", "property": "orbital make-up of the electronic states", "method": {"name": "r²SCAN, with Löwdin's projections of the states", "program": "our DFT code", "known_error": "In our tests on 61 crystals, our DFT code and VASP agreed within 0.05 eV on a centre and 1 point on a share nine times in ten, but another choice of orbitals often changes a share by 10 to 60% of itself, and typically moves a centre by 0.1 eV, or by 0.3 for an early metal's d and 0.7 for a metal's p."}, "notes": ["Our DFT code projects the states on free atoms' orbitals, made orthogonal by Löwdin's method, and our own script averages over energy, so counts and shares are approximate.", "The remaining notes are on the crystal's structure and ground state.", "Tm is calculated as trivalent, with its 4f electrons held in the core, so their moment and levels are left out. Its PAW file is pslibrary's, regenerated with an added f projector that was set by agreement with VASP."], "caution": "The crystal's structure or ground state is in some doubt; see the notes after the results.", "structure": {"origin_choice": 2, "cell": {"a": 8.059, "c": 4.624}, "sites": [["Tm", "2c", 0.25, 0.25, 0.2206], ["Ni", "4d", 0, 0, 0], ["Ni", "8i", 0.25, 0.0272, 0.7295], ["Ni", "8i", 0.25, 0.6026, 0.2391], ["Si", "4e", 0, 0, 0.5]], "relaxed_in": "r²SCAN", "starting_structure": "a measured one from the Crystallography Open Database"}, "values": {"filled_shells": null, "shares_at_the_fermi_level_percent": null}, "ground_state": {"method": "r²SCAN", "program": "our DFT code", "energy_above_hull_meV_per_atom": 6, "magnetic_order_without_4f_moments": "ferromagnetic", "kind_of_order_is_decided_in_this_method": false}, "notes_on_the_results": {"notes": ["A run for this analysis departs from the ground state's: a moment differs by 0.16 μB. So one of the two isn't converged, or they are in different states. For that reason its figures, which follow, don't count as the crystal's values. Filled states per atom, of the shells that this analysis covers, with their centre, and in brackets their mean energies around the 10% and the 90% mark: Tm 5d, 2.3 electrons at −3.08 eV (−6.98 to −0.89); Ni 3d, 8.9 electrons at −1.96 eV (−3.82 to −0.48); Si 3p, 3.1 electrons at −4.85 eV (−6.79 to −2.10). Energies are from the Fermi level, and states are counted down to −12 eV, or −17 for Tm 5d and Si 3p. A shell may have gaps between its marks, and a little weight in a distant band can pull either one far out. The d shell of Tm is wide enough to take in part of its neighbours' states, so its count can be too high.", "A run for this analysis departs from the ground state's: a moment differs by 0.16 μB. So one of the two isn't converged, or they are in different states. For that reason its figures, which follow, don't count as the crystal's values. States at the Fermi level, per eV and per atom of each element: Tm 5d 0.212, Ni 3d 0.822 and Si 3p 0.234. So the states there are 2% Tm 5d, 84% Ni 3d, 5% Si 3p and 9% in other orbitals. All the states, of both spins, per eV and atom: 0.752 at the Fermi level. Below it they average 1.165 over 0.3 eV and 1.920 over 1.5 eV, and above it 0.528 and 0.465. Within 1.5 eV of the Fermi level, and averaged over about 0.1 eV, that density is highest (2.63) at −0.90 eV. It is lowest (0.28) at +1.15 eV.", "The remaining notes are on the crystal's structure and ground state.", "The magnetic order is undecided, since the lowest states are too close to rank with confidence. DFT often gives a metal weak moments, outside its 4f shells, that the real one lacks, so this one's may not be real. In the real crystal, ordered 4f spins can induce such weak moments, and set their order."]}, "run_times": {"this_property": ["Our DFT code, r²SCAN single point with density of states, 4 runs (26 atoms, 896-point k-mesh for the density of states, spin-polarised): from 3.9 min (200 k-points) to 10 min (588 k-points) on 16 vCPUs (AMD EPYC), summing to 26 min."]}}